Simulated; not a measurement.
{"formula": "TbDyAg2O4", "space_group": "P-3m1", "property": "relaxed structure and formation energy", "method": {"name": "r²SCAN", "program": "our DFT code", "known_error": "On compounds of trivalent lanthanides with 4f in the core in our tests, it missed measured volumes by 1.5% and five formation enthalpies by 0.1 eV per atom on average. Its competing phases and elements may have used any of our builds. Put on one zero, their energies agreed within 0.13 meV per atom in nine of ten, but about one magnetic run in fifty ended in another state."}, "notes": ["A learned potential took the relaxation's first steps, and DFT finished it. No distortion of lower symmetry was looked for, except any that an order of spins or orbitals brings, so the crystal may be unstable against one.", "The hull is built from a list of measured and predicted phases of these elements, in the same method. Most of those were relaxed by a learned potential and then loosely by DFT, which in a few left the potential's cell as it was.", "A label such as O1 counts that element's sites, in the structure's order.", "Our list of phases has no other structure of this formula, so none was compared.", "Tb and Dy are calculated as trivalent, with their 4f electrons held in the core, so those moments and levels are left out. Their PAW files are pslibrary's, regenerated with an added f projector that was set by agreement with VASP.", "Holding 4f in the core leaves false steps in formation energy from one lanthanide to the next. In our tests against measurement, and relative to La₂O₃, the sesquioxides in plain r²SCAN are bound too weakly by 0.4 eV for each Pr, 0.25 for Nd and 0.1 for Sm, and too strongly by up to 0.1 for Tb to Er and 0.2 for Tm. Gd's and Lu's, with 4f in the valence, are 0.15 and 0.2 too weak on that scale. The steps are smaller in alloys. The energy above the hull mostly cancels these steps. A frozen 4f shell overstates the lanthanides' contraction. In our r²SCAN tests against measured cells, insulators' volumes were typically 2% too large with Pr or Nd and 1 to 2% too small with Dy to Tm, against 0.5% too large with Y, La or Lu. Tb's filled 4f level can really lie above the anions' bands, and narrow the gap greatly. Tb₂O₃'s measured optical gap is 3.8 eV (quoted by Gillen et al., arXiv:1208.0503), while in our test HSE06 gave 5.1 with Tb's 4f shell frozen.", "r²SCAN puts Cu's and Ag's filled d levels too high, so such a compound's gap is typically 0.8 to 1.5 eV too narrow, and can close."], "structure": {"cell": {"a": 3.516, "c": 12.411}, "sites": [["Ag", "2d", "1/3", "2/3", 0.2507], ["Tb", "1a", 0, 0, 0], ["Dy", "1b", 0, 0, 0.5], ["O", "2d", "1/3", "2/3", 0.085], ["O", "2d", "1/3", "2/3", 0.4164]], "relaxed_in": "r²SCAN", "before_relaxation": {"source": "a calculated one from the Open Quantum Materials Database", "space_group": "P-3m1", "cell": {"a": 3.502, "c": 12.484}, "sites": [["Ag", "2d", "1/3", "2/3", 0.2506], ["Tb", "1a", 0, 0, 0], ["Dy", "1b", 0, 0, 0.5], ["O", "2d", "1/3", "2/3", 0.085], ["O", "2d", "1/3", "2/3", 0.4162]]}}, "values": {"formation_energy_eV_per_atom": -2.488, "energy_above_hull_meV_per_atom": 3, "band_gap_eV": 2.83, "gap_is_direct": false, "least_direct_gap_eV": 3.12, "density_g_per_cm3": 7.51, "volume_Å3_per_atom": 16.61, "magnetic_order_without_4f_moments": "none", "dimensions_of_bonding": 3, "is_polar": false, "nearest_neighbours_Å": {"Ag–O": 2.06, "Dy–O": 2.28, "Tb–O": 2.29}, "neighbours": {"Ag": "2 O at 2.06 Å (180° apart)", "Tb": "6 O at 2.29 Å [TbO₆ octahedron, angles 80 to 100°]", "Dy": "6 O at 2.28 Å [DyO₆ octahedron, angles 79 to 101°]", "O1": "1 Ag at 2.06 Å and 3 Tb at 2.29 Å", "O2": "1 Ag at 2.06 Å and 3 Dy at 2.28 Å"}, "shortest_distances_of_other_pairs_Å": {"Ag–Ag": 3.52, "Tb–Tb": 3.52, "Dy–Dy": 3.52, "Ag–Dy": 3.7, "Ag–Tb": 3.71}, "lowest_mixture_of_other_formulas": [{"formula": "Tb3AgO6", "space_group": "P-1", "share_of_atoms": 0.357, "formation_energy_eV_per_atom": -2.967, "structure_is_from": "OQMD"}, {"formula": "Ag3O", "space_group": "P-31m", "share_of_atoms": 0.286, "formation_energy_eV_per_atom": -0.128, "structure_is_from": "the Materials Project"}, {"formula": "Dy2O3", "space_group": "Ia-3", "share_of_atoms": 0.214, "formation_energy_eV_per_atom": -3.911, "structure_is_from": "the Materials Project"}, {"formula": "Tb5Dy11O24", "space_group": "P1", "share_of_atoms": 0.143, "formation_energy_eV_per_atom": -3.898, "structure_is_by_analogy": true}], "energy_above_that_mixture_meV_per_atom": 3}, "notes_on_the_results": {"notes": ["Through its 6 O, Tb shares edges with 6 Tb. Through its 6 O, Dy shares edges with 6 Dy. That count leaves out Ag.", "The formation energy is relative to fcc Ag, hcp Tb (taken without spin, though weak 5d moments would lower that metal by about 20 meV per atom in r²SCAN with 4f frozen), hcp Dy (taken without spin, though weak 5d moments would lower that metal by about 20 meV per atom in r²SCAN with 4f frozen) and O₂ molecules.", "No moments survive from a start with parallel spins.", "The band gap is indirect, from M to Γ. The least direct gap lies at Γ."]}, "run_times": {"relaxation_and_ground_state": ["The learned potential PET-OMat, first guess at the structure, which DFT may not use (8 atoms): 7 s on 4 vCPUs (AMD EPYC).", "Our DFT code, r²SCAN single point, 2 runs (8 atoms): 13 s (98 k-points, spin-polarised) and 14 s (324 k-points) on 4 vCPUs (Intel Xeon).", "Our DFT code, r²SCAN relaxation (8 atoms, 98 k-points, 5 steps): 14 s on 4 vCPUs (Intel Xeon).", "Our DFT code, r²SCAN single point with band energies, 2 runs (8 atoms, 98 k-points): 10 s (bands at 22 k-points) and 19 s (bands at 69 k-points) on 4 vCPUs (Intel Xeon).", "Together these used 5.1 vCPU-minutes."]}}